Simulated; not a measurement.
{"formula": "Zn2Ti3O8", "space_group": "P4_332", "property": "lattice thermal conductivity", "of": {"temperature_K": 600}, "method": {"name": "the phonons' Boltzmann equation with three-phonon, four-phonon and isotope scattering, and wave-like tunnelling between branches, on forces from r²SCAN", "program": "The DFT code, phono3py 4.13 and FourPhonon 1.3, with our own scripts for the force constants", "known_error": "In our test of r²SCAN near 300 K on 7 crystals with such strongly damped phonons, it was typically a factor of 1.4 from the measured value, and mostly too low."}, "notes": ["The crystal is taken as perfectly ordered, and any mixing of its elements on one kind of site, as in a solid solution, would usually lower the conductivity, and greatly if their masses differ widely.", "The conductivity is a mean over directions, for the perfect lattice as it is at 0 K, whether or not that survives to this temperature.", "The force constants were fitted to the forces in 28 randomly displaced supercells, with Born charges found by perturbation theory with r²SCAN.", "The strongest bonds set the cubic forces' share, which says little of a loosely held atom.", "The carriers' medians are weighted by the heat that each mode carries, and that of the free path needn't be the product of the other two. These medians follow whichever modes still carry the heat, so more scattering can raise them.", "Branches are counted from the lowest at each wavevector.", "The phonons' mesh has 125 wavevectors, and a listed mode's share of the heat is that of all its equivalent wavevectors together. The modes nearest Γ also stand for the longer waves that the mesh misses, so their shares, and those of the lowest frequencies, depend on the mesh.", "Tunnelling between branches is in the conductivity, and is left out of the shares of the heat and of the medians.", "The grains' walls are taken to scatter every phonon.", "An element's sites are numbered in the order in which the structure lists them.", "Wavevectors q are in the reciprocal axes of the conventional cell.", "The remaining notes are on the crystal's structure and ground state.", "In a wide-gap oxide of Ti, V, Nb, Ta, Mo or W, the gap in r²SCAN is typically 0 to 15% below the measured edge of absorption, by our tests."], "caution": "Some of these results are doubtful; see the notes after them.", "values": {"conductivity_W_per_m_K": 4.1, "isotopically_pure_conductivity_W_per_m_K": 4.1, "conductivity_in_100_nm_grains_W_per_m_K": 2.7, "frequency_below_which_heat_is_carried_in_100_nm_grains_cm-1": {"50%": 56, "90%": 115}, "percent_of_heat_by_the_lowest_three_branches_in_100_nm_grains": 83, "lattice_thermal_diffusivity_mm2_per_s": 1.2, "isochoric_heat_capacity_MJ_per_m3_K": 3.37, "heat_carriers": {"median_free_path_nm": 54, "median_speed_km_per_s": 3.6, "median_lifetime_ps": 14, "percent_of_heat_capacity_that_carries_half_the_heat": 0.23}, "frequency_below_which_heat_is_carried_cm-1": {"50%": 44, "90%": 86}, "percent_of_heat_by_frequency_cm-1": {"0 to 40": 33, "40 to 60": 36, "60 to 80": 19, "80 to 100": 6, "100 to 120": 2, "120 to 140": 1, "over 140": 4}, "percent_of_heat_by_branch": {"1": 34, "2": 37, "3": 20, "4": 2, "5": 1, "6": 0, "7 to 156": 7}, "modes_that_carry_the_most_heat": [{"branch": 2, "at": "q = (1/5, 0, 0)", "equivalent_wavevectors": 6, "frequency_cm-1": 32, "speed_km_per_s": 3.9, "lifetime_ps": 50, "percent_of_heat": 15.0}, {"branch": 1, "at": "q = (1/5, 0, 0)", "equivalent_wavevectors": 6, "frequency_cm-1": 31, "speed_km_per_s": 3.8, "lifetime_ps": 44, "percent_of_heat": 12.9}, {"branch": 2, "at": "q = (1/5, 1/5, 0)", "equivalent_wavevectors": 12, "frequency_cm-1": 44, "speed_km_per_s": 3.6, "lifetime_ps": 24, "percent_of_heat": 10.8}, {"branch": 3, "at": "q = (1/5, 0, 0)", "equivalent_wavevectors": 6, "frequency_cm-1": 50, "speed_km_per_s": 6.0, "lifetime_ps": 14, "percent_of_heat": 10.0}, {"branch": 3, "at": "q = (1/5, 1/5, 0)", "equivalent_wavevectors": 12, "frequency_cm-1": 75, "speed_km_per_s": 5.5, "lifetime_ps": 6.9, "percent_of_heat": 7.0}, {"branch": 1, "at": "q = (2/5, 1/5, 0)", "equivalent_wavevectors": 24, "frequency_cm-1": 54, "speed_km_per_s": 3.4, "lifetime_ps": 9.1, "percent_of_heat": 5.6}, {"branch": 1, "at": "q = (1/5, 1/5, 0)", "equivalent_wavevectors": 12, "frequency_cm-1": 30, "speed_km_per_s": 2.7, "lifetime_ps": 21, "percent_of_heat": 5.1}, {"branch": 2, "at": "q = (2/5, 1/5, 0)", "equivalent_wavevectors": 24, "frequency_cm-1": 66, "speed_km_per_s": 2.6, "lifetime_ps": 8.8, "percent_of_heat": 3.2}], "heat_capacity_weighted_anharmonic_linewidth_percent_of_frequency": 6.0, "cubic_forces_at_classical_thermal_displacements_percent_of_harmonic": 22, "four_phonon_percent_of_heat_carrying_phonons_scattering": 14, "tunnelling_percent_of_conductivity": 22}, "structure": {"cell": {"a": 8.375}, "sites": [["Zn", "8c", 0.2565, 0.2565, 0.2565], ["Ti", "12d", 0.125, 0.3628, 0.8872], ["O", "8c", 0.3916, 0.3916, 0.3916], ["O", "24e", 0.1071, 0.1397, 0.3911]], "relaxed_in": "r²SCAN", "starting_structure": "a calculated one from the Open Quantum Materials Database"}, "ground_state": {"method": "r²SCAN", "program": "dft", "energy_above_hull_meV_per_atom": 0, "magnetic_order": "none"}, "notes_on_the_results": {"notes": ["The conductivity would be 13% higher without four-phonon scattering, and unchanged in the relaxation-time approximation.", "Our own correction for the longest sound waves, which phono3py's mesh samples poorly, gives 20% of the conductivity.", "Tunnelling isn't calculated again for the mean values without four-phonon scattering, with one isotope of each element and in grains, but is held at 0.89 W/(m K).", "By the fitted force constants, the lowest optical mode at Γ is 107 cm⁻¹, with 58% of its kinetic energy on Zn, 27% on Ti and 14% on O; and the lowest mode of the waves that double the cell, at M, is 68 cm⁻¹, with 40% of its kinetic energy on Ti, 32% on Zn and 28% on O (22% on O2).", "At 600 K its phonons are strongly damped. Heat then also shifts their frequencies, which is left out, and can change the value by a third or more.", "A separate calculation of its harmonic spectrum, by frozen waves, found no imaginary mode at its own wavevectors.", "The remaining notes are on the crystal's structure and ground state.", "Learned potentials relaxed some other structures of this formula and put them higher, and DFT didn't calculate them, so one may still be lower."]}, "run_times": {"this_property": ["Drawing of randomly displaced supercells: 4 s on 4 vCPUs (AMD EPYC).", "r²SCAN single point, 32 runs: from 15 s (156 atoms, 2 k-points) to 78 s (260 atoms, 4 k-points) on 16 vCPUs (AMD EPYC), summing to 16 min.", "r²SCAN DFPT permittivity and Born charges with their ground state (52 atoms, 3×3×3 k-mesh, further k-points of its own for the field's response): 40 s on 16 vCPUs (AMD EPYC).", "phono3py and FourPhonon, phonon Boltzmann transport with three-phonon scattering and randomly sampled four-phonon processes, after a fit of force constants to given forces (52 atoms, 125 three-phonon q-points): 4.7 min on 16 vCPUs (AMD EPYC).", "Together these used 5.8 vCPU-hours."]}}